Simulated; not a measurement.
{"title": "Ligand's removal by a hydrogen atom, on α-cristobalite SiO₂(101) with 4.9 single silanols per nm²: first Ti(OEt)₄ monomer binds at O–H and loses OEt as EtOH; and in this step an H atom takes the grafted group's OEt, as EtOH", "sort": "ligand's removal by a hydrogen atom", "process": "Steps of this sort occur in a plasma's half-cycle of atomic layer deposition. These molecules and this surface are one of many combinations that were calculated for comparison, and need not be a working process.", "equation": "O–Ti(OEt)₃* + H → O–Ti(OEt)₂* + EtOH", "notation": "A star marks what is bound to the surface. The atoms before a grafted atom count the surface's hydrogens that its ligands have taken, and it may be bonded to more. OEt is ethoxo.", "surface": "α-cristobalite SiO₂(101) with 4.9 single silanols per nm², carrying the product of O–H* + Ti(OEt)₄ → O–Ti(OEt)₃* + EtOH. Its Ti atom is bonded to one O of the face's own", "molecules": ["Ti(OEt)₄, tetraethoxotitanium", "H, hydrogen atom", "EtOH, ethanol"], "series": [{"series": "on α-cristobalite SiO₂(101) with 4.9 single silanols per nm²: first M(OEt)₄ binds at O–H and loses OEt as EtOH; and in this step an H atom takes the grafted group's OEt, as EtOH", "what_changes": "the central atom M", "here": "Ti"}, {"series": "on α-cristobalite SiO₂(101) with 4.9 single silanols per nm²: first TiL₄ binds at O–H and loses L as HL; and in this step an H atom takes the grafted group's L, as HL", "what_changes": "the ligand L", "here": "OEt"}], "method": {"slab": "The slab was cut from the bulk crystal, with two sheets of tetrahedra. Its lowest layers are held at the bulk's places, and their cut bonds are capped with H. Its top was annealed with the learned potential PET-MAD-S 1.6, and r²SCAN+rVV10 then chose among several forms. The cell has r²SCAN+rVV10's own lattice constants. For this record DFT relaxed all but the 40 held atoms of the slab's 136 (TiSi₃₂C₆H₃₀O₆₇), in a periodic cell of 12.86 by 12.86 Å at 99° (1.63 nm²) that is 25 Å high. Any DFT that went into making the slab beforehand, as for its lattice constants, was done in our DFT code, another plane-wave PAW code.", "dft": "Plane-wave PAW DFT in VASP 6.6.1, with a cutoff of 500 eV, the Γ point alone, Gaussian smearing of 0.01 eV and a dipole correction. Each gas is one molecule in a box, at the same cutoff. The PAW datasets are VASP's C_GW_new, H_GW, O_GW_new, Si and Ti_sv_GW, whose projectors are applied in real space on slabs. Structures were converged on r²SCAN+rVV10's own forces, to 0.03 eV/Å unless a doubt says otherwise, by our optimiser, in which a learned potential only chooses the next point. Each energy is then a single point from a fresh start, with its total moment held at a whole number. Where a closed shell on a slab had orbitals that polarise easily, or a narrow gap, a start with opposed moments was tried too, and a triplet if that won, if the gap was narrow or, in r²SCAN+rVV10, if one atom had filled and empty levels close together. A molecule with a small gap was tried at other total moments. Other methods began from r²SCAN+rVV10's moments, and on a slab kept an open shell's total. The lowest state is given, and that search can miss a lower one. The values in HSE06-D3(BJ), rev-vdW-DF2 and RPBE are such single points on r²SCAN+rVV10's structures, and not those methods' own minima or saddles. RPBE has no dispersion term, so can put a state that dispersion binds, as it does a large adsorbed molecule, far too high. Short launches in RPBE start each run, seed its spins, and print the charges of r²SCAN+rVV10's orbitals, which they then hold still. Their energies and forces, of which VASP can warn, aren't used.", "search": "Paths were searched with the potential PET-MAD (PET-MAD-S 1.6, learned from r²SCAN without spin), with D3(BJ) added. From 3 choices of reacting atoms it relaxed 277 poses with the bonds half made, tried to climb from 34 of them to saddles, and drove the bonds from 20 other starts, and found 20 paths, repeats included. 4 of the lowest paths were then tried in DFT. The record gives one that runs downhill from the gas if there is one, and otherwise the lowest, preferring those without side reactions. Each saddle has a negative curvature in DFT, and was followed down on both sides. A lower path, or another reaction altogether, may exist. Any barrier between the gas and the path's start wasn't searched for in DFT.", "clusters": "A value “on a cluster” is the slab's in HSE06-D3(BJ), plus the named method's less HSE06-D3(BJ)'s on C2H13O5SiTi, which is cut from each structure around the reacting atoms, with H on its 6 cut bonds. A gas is its own cluster. Those runs are PySCF's, all-electron and scalar-relativistic (X2C), with density fitting and no counterpoise correction. The functionals are in x2c-TZVPPall with added diffuse functions, and the VV10 and rVV10 terms are evaluated on densities that were converged without them. Whatever the cluster leaves out, such as most of a molecule's binding by dispersion, stays the hybrid's. As a test of the cut, the change from r²SCAN+rVV10 to HSE06-D3(BJ) in the barrier differs by 0.02 eV between cluster and slab, or 9% of that value. In six other cases, ωB97M-V's values on a cluster lay a mean 0.07 eV (6%) from its values on the whole slab in our DFT code, mostly binding more, and 0.19 eV (25%) for one adsorption.", "zero_point_terms": "They are harmonic, from the vibrations of 13 atoms at and around the reacting bonds, with all the others held. Each is for r²SCAN+rVV10's own states, and needn't suit a method whose value is between others. DFT's are from central differences of 0.03 Å, which soften the turning of an X–H, so that a free H₂'s or HF's reads up to about 200i cm⁻¹. "}, "known_errors": ["This sort of step hasn't been checked against measurements. Where 17 of our saddles' energies from the gas were set against experiments, mostly for small molecules on silicon and metals, r²SCAN+rVV10 was off by 0.38 eV on average (70% of their mean size), and too low in 16. On the same structures the error was 0.30 eV (55%) in rev-vdW-DF2, 0.28 eV (51%) in RPBE. These checks, and any counts of repeated searches, are from calculations in our DFT code, another code. On our DFT code's structures for 81 cases, VASP's barriers and energies differed from that code's by a mean 0.016 eV in r²SCAN+rVV10 (1.4% of their mean size), by 0.009 eV or less in HSE06-D3(BJ) and RPBE (under 1%), and by 0.031 eV in rev-vdW-DF2 (3%). In the 38 quickest of 64 cases that were repeated whole, r²SCAN+rVV10's values differed by a median 0.013 eV (1%). But three of those searches ended with another path or site, and had values up to fourfold, or 1.5 eV, apart.", "In 97 random steps of this kind, searched with one potential, a second search with twice the tries found a path more than 0.1 eV lower, or one with no barrier, in 16, where barriers averaged 0.9 eV. Three slower ones hadn't ended, and neither search can find a mechanism that wasn't among its routes.", "In our DFT code, a finer k-mesh moved barriers and reaction energies by under 0.01 eV on average (under 1%), and by 0.17 eV at most.", "Energies are electronic ones, extrapolated to no smearing, with no zero-point, thermal or entropy terms and no spin–orbit coupling. They hold for this slab and coverage, and the slab's size wasn't varied for this case."], "reacting_bonds": {"site_and_mechanism": "at the ligand's O", "bonds_to_form": ["H137–O115"], "bonds_free_to_break_or_stay": ["Ti112–O115"]}, "outcome": "One saddle was found on the path. The path's largest rise is from the path's end to the products apart.", "values": [{"quantity": "barrier", "definition": "The energy of the saddle less that of the path's start. That minimum lies above the reactants apart in ωB97M-V on a cluster, so there the rise from the gas is larger.", "eV": {"r²SCAN+rVV10": 0.19, "HSE06-D3(BJ)": 0.24, "rev-vdW-DF2": 0.1, "RPBE": 0.19, "ωB97M-V on a cluster": 0.23}, "agreement": "The slab's 3 methods with dispersion span 0.14 eV, or 74% of r²SCAN+rVV10's value.", "zero_point_term_to_add_eV": {"r²SCAN+rVV10": 0.06}}, {"quantity": "saddle's energy from the gas", "definition": "The energy of the saddle less that of the reactants apart. It's negative where the saddle lies below the gas's level.", "eV": {"r²SCAN+rVV10": 0.09, "HSE06-D3(BJ)": 0.25, "rev-vdW-DF2": 0.0, "RPBE": 0.34, "ωB97M-V on a cluster": 0.3}, "agreement": "The slab's 3 methods with dispersion span 0.25 eV. RPBE, without dispersion, has the same sign as r²SCAN+rVV10.", "zero_point_term_to_add_eV": {"r²SCAN+rVV10": 0.11}}, {"quantity": "reverse barrier", "definition": "The energy of the saddle less that of the path's end.", "eV": {"r²SCAN+rVV10": 1.0, "HSE06-D3(BJ)": 1.45, "rev-vdW-DF2": 0.83, "RPBE": 0.93, "ωB97M-V on a cluster": 1.76}, "agreement": "The slab's 3 methods with dispersion span 0.62 eV, or 62% of r²SCAN+rVV10's value.", "zero_point_term_to_add_eV": {"r²SCAN+rVV10": -0.21}}, {"quantity": "largest rise", "definition": "Each method's own largest rise from one state to a later one, between the reactants and the products, among the states that it calculated. In r²SCAN+rVV10 it's from the path's end to the products apart.", "eV": {"r²SCAN+rVV10": 0.73, "HSE06-D3(BJ)": 0.7, "rev-vdW-DF2": 0.67, "RPBE": 0.34, "ωB97M-V on a cluster": 0.71}, "agreement": "The slab's 3 methods with dispersion span 0.06 eV, or 8% of r²SCAN+rVV10's value.", "zero_point_term_to_add_eV": {"r²SCAN+rVV10": -0.06}}, {"quantity": "adsorption energy", "definition": "The energy of the path's start less that of the reactants apart. It's negative where the gas binds, before it reacts. Only places near the reacting sites were searched.", "eV": {"r²SCAN+rVV10": -0.09, "HSE06-D3(BJ)": 0.01, "rev-vdW-DF2": -0.1, "RPBE": 0.15, "ωB97M-V on a cluster": 0.07}, "agreement": "The slab's 3 methods with dispersion lie on both sides of zero, and span 0.11 eV. RPBE, without dispersion, has the opposite sign to r²SCAN+rVV10. ωB97M-V on a cluster has the opposite sign to r²SCAN+rVV10.", "zero_point_term_to_add_eV": {"r²SCAN+rVV10": 0.04}}, {"quantity": "reaction energy", "definition": "The energy of the products apart less that of the reactants apart. It's negative where the step releases energy. The surface after was relaxed from this path's end, and may not be in its lowest form.", "eV": {"r²SCAN+rVV10": -0.18, "HSE06-D3(BJ)": -0.5, "rev-vdW-DF2": -0.17, "RPBE": -0.53, "ωB97M-V on a cluster": -0.74}, "agreement": "The slab's 3 methods with dispersion agree on the sign, and span 0.33 eV, or 183% of r²SCAN+rVV10's value. RPBE, without dispersion, has the same sign as r²SCAN+rVV10.", "zero_point_term_to_add_eV": {"r²SCAN+rVV10": 0.26}}, {"quantity": "reaction energy before anything leaves", "definition": "The energy of the path's end less that of the reactants apart.", "eV": {"r²SCAN+rVV10": -0.91, "HSE06-D3(BJ)": -1.2, "rev-vdW-DF2": -0.83, "RPBE": -0.59, "ωB97M-V on a cluster": -1.46}, "agreement": "The slab's 3 methods with dispersion agree on the sign, and span 0.37 eV, or 41% of r²SCAN+rVV10's value. RPBE, without dispersion, has the same sign as r²SCAN+rVV10.", "zero_point_term_to_add_eV": {"r²SCAN+rVV10": 0.32}}, {"quantity": "desorption energy of what leaves", "definition": "The energy of the products apart less that of the path's end. It includes the surface's relaxation afterwards, and no barrier to it was searched for.", "eV": {"r²SCAN+rVV10": 0.73, "HSE06-D3(BJ)": 0.7, "rev-vdW-DF2": 0.67, "RPBE": 0.06, "ωB97M-V on a cluster": 0.71}, "agreement": "The slab's 3 methods with dispersion agree on the sign, and span 0.06 eV, or 8% of r²SCAN+rVV10's value. RPBE, without dispersion, has the same sign as r²SCAN+rVV10.", "zero_point_term_to_add_eV": {"r²SCAN+rVV10": -0.06}}], "rate_constants": {"about": "log₁₀ of rates in s⁻¹ over one saddle at one site, by harmonic transition-state theory. Each takes its method's energies, and r²SCAN+rVV10's quantum vibrations of the atoms that the zero-point terms cover, with those under 50 cm⁻¹ raised to that. The spread is that of the methods with dispersion. It isn't the whole error, since tunnelling, other paths, anharmonic motion and the other atoms' entropy are left out. None is given where a barrier is too low for the theory, or from a molecule that the method binds by under 3kT. They haven't been checked against measurements, and aren't rates of growth or etching.", "tables": [{"of": "From the gas over the saddle. It's for a free site and an ideal gas at 1 Torr, and holds while adsorbed molecules mostly desorb again. None is given where they would mostly fill the site.", "rates": [{"celsius": 100, "log10_per_second": {"r²SCAN+rVV10": 2.4, "HSE06-D3(BJ)": 0.3, "rev-vdW-DF2": 3.7, "RPBE": -0.9, "ωB97M-V on a cluster": -0.4}, "spread_in_decades": 4.1}, {"celsius": 200, "log10_per_second": {"r²SCAN+rVV10": 2.9, "HSE06-D3(BJ)": 1.2, "rev-vdW-DF2": 3.9, "RPBE": 0.2, "ωB97M-V on a cluster": 0.7}, "spread_in_decades": 3.2}, {"celsius": 300, "log10_per_second": {"r²SCAN+rVV10": 3.2, "HSE06-D3(BJ)": 1.8, "rev-vdW-DF2": 4.0, "RPBE": 1.0, "ωB97M-V on a cluster": 1.3}, "spread_in_decades": 2.7}, {"celsius": 400, "log10_per_second": {"r²SCAN+rVV10": 3.4, "HSE06-D3(BJ)": 2.2, "rev-vdW-DF2": 4.1, "RPBE": 1.5, "ωB97M-V on a cluster": 1.8}, "spread_in_decades": 2.3}]}, {"of": "Backwards from the path's end over the saddle. The molecule can desorb instead, so this doesn't rank gases by how readily they react.", "rates": [{"celsius": 100, "log10_per_second": {"r²SCAN+rVV10": 2.2, "HSE06-D3(BJ)": -3.9, "rev-vdW-DF2": 4.4, "RPBE": null, "ωB97M-V on a cluster": -8.1}, "spread_in_decades": 12.5}, {"celsius": 200, "log10_per_second": {"r²SCAN+rVV10": 4.5, "HSE06-D3(BJ)": -0.3, "rev-vdW-DF2": 6.3, "RPBE": null, "ωB97M-V on a cluster": -3.6}, "spread_in_decades": 9.9}, {"celsius": 300, "log10_per_second": {"r²SCAN+rVV10": 6.0, "HSE06-D3(BJ)": 2.0, "rev-vdW-DF2": 7.5, "RPBE": null, "ωB97M-V on a cluster": -0.7}, "spread_in_decades": 8.2}, {"celsius": 400, "log10_per_second": {"r²SCAN+rVV10": 7.1, "HSE06-D3(BJ)": 3.7, "rev-vdW-DF2": 8.3, "RPBE": null, "ωB97M-V on a cluster": 1.4}, "spread_in_decades": 6.9}]}]}, "notes": ["A separate search over sites and conformers found no product of this equation alone that lies more than 0.05 eV below this path's.", "HSE06-D3(BJ)'s exact exchange is on VASP's coarser grid (PRECFOCK = Fast). "], "states": {"about": "All of these are r²SCAN+rVV10's, unless a key names another method. An atom's number is its place in the cell, and a bonded neighbour is any atom within about 1.3 times the sum of the covalent radii, which at a saddle can be a mere contact. Energies count from the surface before the step, with any arriving gas far away. An imaginary wavenumber is from DFT's curvature along a direction that the optimiser's model gave, so its size is roughly a lower limit. An atom's moment is that within its Voronoi cell. A slab's gap and edges are those of the whole thin slab at its k-points, surface states and underside included, so they aren't the material's own. Where a molecule has no bound empty level, its LUMO is a state of its box. The dipole is the whole cell's, and is positive where its positive end is on top. Bader's charges are from VASP's smooth valence density, in basins that critic2 found, and in tests lay up to 0.23 e from those of our DFT code (about 6% of Si's, and 10% of H's). ", "in_order": [{"state": "the surface before the step", "is": "a minimum", "lengths_Å": {"Ti112–O115": 1.77}, "bonded_neighbours_Å": {"Ti112": "O115 1.77, O131 1.80, O98 1.82, O123 1.83", "O115": "C114 1.42, Ti112 1.77"}, "bader_charges_e": {"Ti112": 2.25, "O115": -1.14}, "gap_eV": {"r²SCAN+rVV10": 4.54, "HSE06-D3(BJ)": 5.83}, "band_edges_from_the_vacuum_eV": {"r²SCAN+rVV10": {"highest_filled": -6.82, "lowest_empty": -2.28}, "HSE06-D3(BJ)": {"highest_filled": -7.62, "lowest_empty": -1.79}}, "dipole_e_Å": 0.5}, {"state": "the arriving gas", "is": "an atom of H", "bonded_neighbours_Å": {"H137": "none"}, "bader_charges_e": {"H137": 0.0}, "moments_muB": {"molecule": 1.0, "H137": 1.0}}, {"state": "the path's start", "is": "a minimum", "energy_eV": -0.09, "lengths_Å": {"H137–O115": 2.51, "Ti112–O115": 1.78}, "bonded_neighbours_Å": {"Ti112": "O115 1.78, O131 1.80, O98 1.82, O123 1.84", "O115": "C114 1.42, Ti112 1.78", "H137": "none"}, "bader_charges_e": {"Ti112": 2.24, "O115": -1.12, "H137": 0.0}, "moments_muB": {"cell": 1.0, "H137": 0.88}, "gap_eV": {"r²SCAN+rVV10": 3.28, "HSE06-D3(BJ)": 4.87}, "dipole_e_Å": 0.4}, {"state": "the saddle", "is": "a saddle", "energy_eV": 0.09, "lengths_Å": {"H137–O115": 1.43, "Ti112–O115": 1.95}, "angles_deg": {"Ti112–O115–H137": 65}, "imaginary_wavenumber_per_cm": 816, "bonded_neighbours_Å": {"Ti112": "O131 1.81, O123 1.82, O98 1.83, O115 1.95, H137 1.86", "O115": "C114 1.43, Ti112 1.95", "H137": "Ti112 1.86"}, "bader_charges_e": {"Ti112": 2.16, "O115": -1.02, "H137": -0.01}, "moments_muB": {"cell": 1.0, "H137": 0.39, "O115": 0.32, "Ti112": 0.2}, "gap_eV": {"r²SCAN+rVV10": 1.82, "HSE06-D3(BJ)": 2.78}, "dipole_e_Å": 0.42}, {"state": "the path's end", "is": "a minimum", "energy_eV": -0.91, "lengths_Å": {"H137–O115": 0.96, "Ti112–O115": 2.13}, "bonded_neighbours_Å": {"Ti112": "O131 1.82, O123 1.85, O98 1.90, O115 2.13", "O115": "H137 0.96, C114 1.47, Ti112 2.13", "H137": "O115 0.96"}, "bader_charges_e": {"Ti112": 1.94, "O115": -1.23, "H137": 0.66}, "moments_muB": {"cell": 1.0, "Ti112": 0.87}, "gap_eV": {"r²SCAN+rVV10": 1.63, "HSE06-D3(BJ)": 3.39}, "dipole_e_Å": 0.78}, {"state": "the surface after the step", "is": "a minimum", "bonded_neighbours_Å": {"Ti112": "O131 1.83, O123 1.87, O98 1.88, O104 2.18"}, "bader_charges_e": {"Ti112": 1.93}, "moments_muB": {"cell": 1.0, "Ti112": 0.89}, "gap_eV": {"r²SCAN+rVV10": 1.6, "HSE06-D3(BJ)": 3.51}, "band_edges_from_the_vacuum_eV": {"r²SCAN+rVV10": {"highest_filled": -3.63, "lowest_empty": -2.04}, "HSE06-D3(BJ)": {"highest_filled": -4.78, "lowest_empty": -1.26}}, "dipole_e_Å": 0.17, "other_bonds_since_the_reactants": "O104–Ti112 formed"}, {"state": "the leaving gas", "is": "a molecule of C₂H₆O", "lengths_Å": {"H137–O115": 0.96}, "bonded_neighbours_Å": {"O115": "H137 0.96, C114 1.43", "H137": "O115 0.96"}, "bader_charges_e": {"O115": -1.18, "H137": 0.61}, "homo_lumo_gap_eV": {"r²SCAN+rVV10": 6.29, "HSE06-D3(BJ)": 6.94}}]}, "structures": {"about": "Positions in Å of the reacting groups and the atoms that hold them, with the vacuum along +z. The slab is periodic in its plane, so two bonded atoms may be printed a cell apart. The minima and saddles are r²SCAN+rVV10's.", "the path's start": "O98 1.27 11.31 13.76; Ti112 1.73 11.44 15.51; C113 -1.17 9.16 15.69; C114 -1.12 10.61 16.12; O115 0.22 11.04 16.37; H116 -2.21 8.88 15.50; H117 -0.77 8.51 16.47; H118 -0.60 9.00 14.77; H119 -1.54 11.26 15.34; H120 -1.69 10.77 17.04; O123 2.30 13.17 15.79; O131 3.07 10.28 15.81; H137 2.13 11.52 17.93", "the saddle": "O98 1.21 11.26 13.80; Ti112 1.68 11.55 15.55; C113 -1.19 9.52 15.69; C114 -1.35 11.01 15.87; O115 -0.14 11.68 16.25; H116 -2.15 9.08 15.42; H117 -0.84 9.04 16.61; H118 -0.48 9.28 14.88; H119 -1.68 11.48 14.94; H120 -2.09 11.23 16.64; O123 2.35 13.22 15.82; O131 3.08 10.43 15.80; H137 0.74 10.80 16.97", "the path's end": "O98 1.15 11.20 13.86; Ti112 1.99 11.74 15.48; C113 -1.47 9.89 15.82; C114 -1.25 11.37 15.66; O115 0.02 11.78 16.28; H116 -2.45 9.61 15.43; H117 -1.44 9.59 16.87; H118 -0.72 9.32 15.27; H119 -1.14 11.66 14.62; H120 -2.04 11.97 16.11; O123 2.54 13.47 15.84; O131 3.25 10.48 15.89; H137 -0.06 11.65 17.23"}, "run_times": ["search for the lowest product with the learned potential PET-MAD and D3(BJ), 2 runs (137 to 145 atoms): 651 to 812 s each on 16 vCPUs (AMD EPYC).", "first guesses at the step's saddles with the learned potential PET-MAD and D3(BJ) (145 atoms): 631 s on 16 vCPUs (AMD EPYC).", "relaxations with a learned potential, and not DFT (136 atoms): 70 s on one shared H100.", "checks of the proposed structures with the learned potential PET-MAD and D3(BJ) (145 atoms): 88 s on 8 vCPUs (AMD EPYC).", "search for the step's paths with the learned potential PET-MAD and D3(BJ) (137 atoms): 5,661 s on 16 vCPUs (AMD EPYC).", "single points of a molecule or a capped cluster in HSE06-D3(BJ), ωB97M-V, r²SCAN+rVV10, in a triple-zeta basis, in PySCF, 7 runs (1 to 22 atoms): 4 to 605 s each on 8 vCPUs (AMD EPYC, Intel Xeon)."]}